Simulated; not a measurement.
{"formula": "C4H10Cl4MoO2", "space_group": "Cc", "property": "band gap", "method": {"name": "HSE06, without phonons or spin–orbit coupling", "program": "dft", "known_error": "In our one test on a magnet of a 4d or 5d metal HSE06's gap was about 2 eV wider than the measured one, and in 44 magnetic insulators of 3d metals it missed by 0.7 eV on average."}, "notes": ["HSE06's band edges were sought on its k-mesh, at points where the ground state's bands lie at or near their edges, and where its own levels pointed to a narrower gap. So a place that symmetry doesn't fix is usually taken from those bands, and is only rough.", "Coordinates of k are in the reciprocal axes of the conventional cell.", "The remaining notes are on the crystal's structure and ground state.", "r²SCAN+rVV10 can choose the wrong magnetic order, or give one to a crystal that really has none."], "caution": "The crystal's structure or ground state is in some doubt; see the notes after the results.", "values": {"band_gap_eV": 1.71, "gap_type": "direct", "valence_top_at": "near k = (0.4, 0, −0.17)", "conduction_bottom_at": "near k = (0.4, 0, −0.17)", "least_direct_gap_eV": 1.71}, "structure": {"cell": {"a": 8.065, "b": 11.205, "c": 11.474, "beta": 89.53}, "sites": [["Mo", "4a", 0.0022, 0.2289, 0.002], ["H", "4a", 0.0103, 0.3126, 0.4976], ["H", "4a", 0.0831, 0.1154, 0.3995], ["H", "4a", 0.1088, 0.2078, 0.5918], ["H", "4a", 0.1075, 0.467, 0.623], ["H", "4a", 0.177, 0.2411, 0.3292], ["H", "4a", 0.2119, 0.3591, 0.713], ["H", "4a", 0.2841, 0.0174, 0.8444], ["H", "4a", 0.3246, 0.48, 0.6479], ["H", "4a", 0.3897, 0.0941, 0.2604], ["H", "4a", 0.4984, 0.0147, 0.3717], ["C", "4a", 0.1243, 0.2629, 0.5137], ["C", "4a", 0.1707, 0.1889, 0.4096], ["C", "4a", 0.2223, 0.4181, 0.6376], ["C", "4a", 0.3796, 0.0513, 0.3455], ["O", "4a", 0.257, 0.3476, 0.5346], ["O", "4a", 0.3331, 0.1392, 0.4316], ["Cl", "4a", 0.1508, 0.0725, 0.081], ["Cl", "4a", 0.238, 0.3389, 0.959], ["Cl", "4a", 0.4485, 0.1752, 0.6797], ["Cl", "4a", 0.4791, 0.3584, 0.3172]], "relaxed_in": "r²SCAN+rVV10", "starting_structure": "a measured one from the Crystallography Open Database"}, "ground_state": {"method": "r²SCAN+rVV10", "program": "dft", "energy_above_hull_meV_per_atom": 146, "band_gap_eV": 0.48, "magnetic_order": "ferromagnetic", "kind_of_order_is_decided_in_this_method": false}, "notes_on_the_results": {"notes": ["Both edges belong to the majority spin.", "The valence bands are as high at the zone-boundary point k = (0.5, 0.5, 0.5), to within 0.01 eV.", "The conduction bands are as low at Γ, to within 0.01 eV.", "The remaining notes are on the crystal's structure and ground state.", "The magnetic order is undecided, since the lowest states are too close to rank with confidence."]}, "run_times": {"this_property": ["HSE06 single point with band energies (42 atoms, 18 k-points, bands at 5 k-points, spin-polarised): 3.6 min on 16 vCPUs (Intel Xeon)."]}}